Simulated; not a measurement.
{"formula": "Hf3Tc2In", "space_group": "P4/mmm", "property": "plasma frequency and Fermi velocity", "method": {"name": "r²SCAN", "program": "The DFT code and BoltzTraP2 26.3.1", "known_error": "In our tests on 28 metals, its plasma frequencies missed the measured ones by 13% in the median and were mostly too high, most of all in the magnets Fe and FeSn, at 1.7 and 2.6 times the measured."}, "notes": ["BoltzTraP2 interpolated the bands from 180 irreducible k-points. The sums over the Fermi surface are at 300 K, without spin–orbit coupling. The plasma frequency is Drude's, unscreened. All electrons are taken to have one mean free path λ, which isn't calculated. Correlations that make electrons heavier are left out."], "structure": {"cell": {"a": 3.334, "c": 10.122}, "sites": [["Hf", "1a", 0, 0, 0], ["Hf", "2g", 0, 0, 0.3064], ["Tc", "2h", 0.5, 0.5, 0.1646], ["In", "1d", 0.5, 0.5, 0.5]], "relaxed_in": "r²SCAN", "starting_structure": "a calculated one from the Open Quantum Materials Database"}, "values": {"plasma_frequency_eV": 3.82, "rms_fermi_velocity_1e5_m_per_s": 4.69, "resistivity_times_mean_free_path_1e-16_ohm_m2": 17.5, "lowest_plasma_frequency_eV": 2.61, "highest_plasma_frequency_eV": 4.29, "resistivity_times_mean_free_path_along_best_axis_1e-16_ohm_m2": 13.8, "resistivity_times_mean_free_path_along_worst_axis_1e-16_ohm_m2": 36.6}, "ground_state": {"method": "r²SCAN", "program": "dft", "energy_above_hull_meV_per_atom": 0, "magnetic_order": "none"}, "notes_on_the_results": {"notes": ["The plasma frequency is 4.29 eV in the ab plane and 2.61 along c, with a root mean square of 3.82. On their own k-mesh, these sums have 0.47 states per eV and atom at the Fermi level.", "The resistivity times λ is 13.8 × 10⁻¹⁶ Ω m² in the ab plane and 36.6 along c, with a harmonic mean of 17.5."]}, "run_times": {"this_property": ["r²SCAN single point with band energies, 2 runs (6 atoms, 392 k-points): 10 s (bands at 72 k-points) and 12 s (bands at 180 k-points) on 4 vCPUs (AMD EPYC).", "r²SCAN single point with band energies (6 atoms, 392 k-points, bands at 320 k-points): 9 s on 16 vCPUs (AMD EPYC).", "BoltzTraP2, band interpolation and Boltzmann transport, 2 runs (6 atoms): 4 s (3 bands, 72 irreducible k-points) and 4 s (4 bands, 180 irreducible k-points) on 4 vCPUs (Intel Xeon).", "Together these used 4.4 vCPU-minutes."]}}